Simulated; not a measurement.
{"formula": "Ti3MoZn", "space_group": "Cmcm", "property": "plasma frequency and Fermi velocity", "method": {"name": "r²SCAN", "program": "The DFT code and BoltzTraP2 26.3.1", "known_error": "In our tests on 28 metals, its plasma frequencies missed the measured ones by 13% in the median and were mostly too high, most of all in the magnets Fe and FeSn, at 1.7 and 2.6 times the measured."}, "notes": ["BoltzTraP2 interpolated the bands from 572 irreducible k-points. The sums over the Fermi surface are at 300 K, without spin–orbit coupling. The plasma frequency is Drude's, unscreened. All electrons are taken to have one mean free path λ, which isn't calculated. Correlations that make electrons heavier are left out."], "structure": {"cell": {"a": 4.337, "b": 16.748, "c": 4.342}, "sites": [["Ti", "4c", 0, 0.0549, 0.25], ["Ti", "4c", 0, 0.2499, 0.25], ["Ti", "4c", 0, 0.4442, 0.25], ["Mo", "4c", 0, 0.8461, 0.25], ["Zn", "4c", 0, 0.6541, 0.25]], "relaxed_in": "r²SCAN", "starting_structure": "a calculated one from the Alexandria database"}, "values": {"plasma_frequency_eV": 2.56, "rms_fermi_velocity_1e5_m_per_s": 2.27, "resistivity_times_mean_free_path_1e-16_ohm_m2": 20.1, "lowest_plasma_frequency_eV": 2.14, "highest_plasma_frequency_eV": 2.85, "resistivity_times_mean_free_path_along_best_axis_1e-16_ohm_m2": 16.9, "resistivity_times_mean_free_path_along_worst_axis_1e-16_ohm_m2": 27.7}, "ground_state": {"method": "r²SCAN", "program": "dft", "energy_above_hull_meV_per_atom": 29, "magnetic_order": "none"}, "notes_on_the_results": {"notes": ["The plasma frequency is 2.85 eV along a, 2.64 along c and 2.14 along b, with a root mean square of 2.56. On their own k-mesh, these sums have 0.77 states per eV and atom at the Fermi level.", "The resistivity times λ is 16.9 × 10⁻¹⁶ Ω m² along a, 18.6 along c and 27.7 along b, with a harmonic mean of 20.1."]}, "run_times": {"this_property": ["r²SCAN single point with band energies, 5 runs (10 atoms, 270 k-points): from 9 s (bands at 112 k-points) to 16 s (bands at 320 k-points) on 16 vCPUs (AMD EPYC), summing to 58 s.", "BoltzTraP2, band interpolation and Boltzmann transport, 3 runs (10 atoms, 8 bands): from 4 s (112 irreducible k-points) to 5 s (240 irreducible k-points) on 4 vCPUs (AMD EPYC), summing to 13 s.", "Together these used 16 vCPU-minutes."]}}